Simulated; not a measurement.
{"formula": "PdAg2S", "space_group": "Cmcm", "property": "relaxed structure and formation energy", "method": {"name": "r²SCAN", "program": "dft", "known_error": "On compounds other than oxides and halides in our tests, it missed measured formation enthalpies by 0.06 eV per atom and volumes by 1.6% on average. Its competing phases and elements may have used one too. Put on one zero, their energies agreed within 0.13 meV per atom in nine of ten, but about one magnetic run in fifty ended in another state."}, "notes": ["A learned potential took the relaxation's first steps, and DFT finished it. No distortion of lower symmetry was looked for, except any that an order of spins or orbitals brings, so the crystal may be unstable against one.", "The hull is built from a list of measured and predicted phases of these elements, in the same method. Most of those were relaxed by a learned potential and then loosely by DFT, which in a few left the potential's cell as it was.", "In our tests the cohesive energies of 22 transition metals missed by 0.4 eV per atom on average, and a compound carries its elements' errors in proportion.", "The states at the Fermi level are averaged over about 0.1 eV.", "The formation energy is relative to fcc Pd (ferromagnetic in r²SCAN, unlike the real metal; the moments lower that metal by about 10 meV per Pd atom), fcc Ag and orthorhombic S₈.", "Our list of phases has no other structure of this formula, so none was compared.", "r²SCAN puts Cu's and Ag's filled d levels too high, so such a compound's gap is typically 0.6 to 1.1 eV too narrow, and can close."], "values": {"formation_energy_eV_per_atom": -0.196, "energy_above_hull_meV_per_atom": 38, "cohesive_energy_eV_per_atom": 3.39, "band_gap_eV": 0.0, "states_at_fermi_level_per_eV_per_atom": 0.1, "unenhanced_sommerfeld_coefficient_mJ_per_K2_per_mol_of_atoms": 0.24, "density_g_per_cm3": 8.46, "volume_Å3_per_atom": 17.37, "magnetic_order": "none", "dimensions_of_bonding": 3, "is_polar": false, "nearest_neighbours_Å": {"Pd–S": 2.31, "Ag–S": 2.6}, "neighbours": {"Pd": "2 S at 2.31 Å (180° apart), 8 Ag (4 at 2.87 and 4 at 3.06 Å) and 2 Pd at 2.97 Å", "Ag": "4 S (1 at 2.60, 1 at 2.63 and 2 at 3.35 Å), 4 Pd (2 at 2.87 and 2 at 3.06 Å) and 5 Ag (2 at 3.06, 1 at 3.08 and 2 at 3.25 Å) [1 more S at 3.99 Å]", "S": "2 Pd at 2.31 Å (80° apart) and 8 Ag (2 at 2.60, 2 at 2.63 and 4 at 3.35 Å)"}, "lowest_mixture_of_other_formulas": [{"formula": "PdS", "space_group": "P4_2/m", "share_of_atoms": 0.5, "formation_energy_eV_per_atom": -0.467, "structure_is_from": "the Materials Project"}, {"formula": "Ag", "share_of_atoms": 0.5}], "energy_above_that_mixture_meV_per_atom": 38}, "structure": {"cell": {"a": 8.034, "b": 5.817, "c": 5.949}, "sites": [["Pd", "4a", 0, 0, 0], ["Ag", "8g", 0.1917, 0.3285, 0.25], ["S", "4c", 0, 0.6951, 0.25]], "relaxed_in": "r²SCAN", "before_relaxation": {"source": "a calculated one from the Open Quantum Materials Database", "space_group": "Cmcm", "cell": {"a": 8.117, "b": 5.916, "c": 5.923}, "sites": [["Pd", "4a", 0, 0, 0], ["Ag", "8g", 0.1921, 0.3323, 0.25], ["S", "4c", 0, 0.6968, 0.25]]}}, "notes_on_the_results": {"notes": ["Through its 4 S, Ag shares a face with 1 Ag, edges with 6 Ag, and corners with 13 Ag (Ag–S–Ag 72 to 175°). That count leaves out Pd.", "No lower state came from starting with parallel spins.", "It has no gap, as the valence and conduction bands overlap, by at least 0.60 eV."]}, "run_times": {"relaxation_and_ground_state": ["r²SCAN single point, 5 runs (8 atoms): from 8 s (216 k-points, light settings) to 18 s (600 k-points) on 4 vCPUs (AMD EPYC), summing to 67 s.", "r²SCAN relaxation (8 atoms, 300 k-points, 7 steps): 7 s on 16 vCPUs (AMD EPYC).", "r²SCAN single point with band energies, 2 runs (8 atoms, 360 k-points): 8 s (bands at 256 k-points) and 18 s (bands at 858 k-points) on 16 vCPUs (AMD EPYC).", "r²SCAN single point with band energies, 2 runs (8 atoms, 360 k-points): 13 s (bands at 15 k-points) and 15 s (bands at 29 k-points) on 4 vCPUs (AMD EPYC).", "Together these used 15 vCPU-minutes."]}}